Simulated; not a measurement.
{"formula": "ZnRhF5", "space_group": "C2/c", "property": "point defect", "of": {"defect": "Rh on Zn's site"}, "method": {"name": "r²SCAN supercell at one k-point, searched from several starting structures in PBEsol, corrected for its size, and set against HSE06's band edges", "program": "VASP 6.6.1, with our DFT code for the band edges and the permittivity, and pydefect 0.10.1 for the correction"}, "notes": ["Charges from +3 to −1 were calculated, in a supercell of 70 atoms whose images lie 9.7 Å apart. There, at one mean-value k-point, away from Γ, VASP relaxed 17 defect structures with PBEsol, and then, with r²SCAN, the best at each charge that the defect held. A relaxation stops, often at its first step in the second functional, once it is predicted to gain under 4 meV more in the first or 8 meV in the second, and that gain is counted. One that runs out of steps may have up to 50 meV left. The size correction (after Kumagai and Oba) uses a static permittivity of 5.1 to 12.5 by axis.", "Each charge's spin was chosen at a k-point that splits degenerate levels, and in PBEsol unless another came close there, so a higher one may be the true one. Only the nearest neighbours are listed, so longer bonds may be left out. In such a compound of Rh, HSE06's gap may be too wide as well as too narrow, and the levels' depths err with it. The edges' error also passes into the formation energies of charged states, and of those with a shallow or localised carrier.", "The remaining notes are on the crystal's structure and ground state.", "In our tests on compounds of Rh, Ir, Pd, Pt or Au with oxygen or a halogen, the gap in r²SCAN was typically 30 to 50% narrower than HSE06's, which may itself be too wide."], "caution": "Some of these results are doubtful; see the notes after them.", "structure": {"cell": {"a": 8.333, "b": 6.293, "c": 7.351, "beta": 114.21}, "sites": [["Zn", "4e", 0, 0.4811, 0.25], ["Rh", "4a", 0, 0, 0], ["F", "4e", 0, 0.1179, 0.25], ["F", "8f", -0.035, 0.3059, 0.5337], ["F", "8f", 0.2482, 0.5662, 0.8546]], "relaxed_in": "r²SCAN", "starting_structure": "a calculated one from the Alexandria database"}, "values": {"host_band_gap_eV": 3.23, "stable_charges": [1, 0], "further_charges_may_be_stable": true, "transition_levels": [{"charges": "+1/0", "above_valence_band_eV": 1.78, "below_conduction_band_eV": 1.45}], "formation_energy_with_fermi_level_at_valence_band_top_eV": {"+1": -0.75, "0": 1.03}, "formation_energy_with_fermi_level_in_mid_gap_eV": 0.86, "growth_for_these_energies": {"favours_the_defect": "most", "chemical_potentials_from_elements_at_0_K_eV": {"Rh": 0.0, "Zn": -2.94}, "in_equilibrium_with": ["the phases into which the crystal would decompose, in its place", "elemental Rh", "solid RhF₃ from the Materials Project", "solid ZnF₂ from the Materials Project"]}, "opposite_growth": {"chemical_potentials_from_elements_at_0_K_eV": {"Rh": -3.19, "Zn": -5.07}, "in_equilibrium_with": ["the phases into which the crystal would decompose, in its place", "solid RhF₃ from the Materials Project", "solid ZnRhF₆ from the Materials Project"], "adds_to_formation_energy_eV": 1.06}, "unpaired_electrons": {"+1": 0, "0": 1}, "capture_of_a_carrier": {"charge_before": 0, "captures": "hole", "zero_phonon_line_eV": 1.78, "relaxation_energy_eV": 0.85, "mean_phonon_energy_meV": 37, "huang_rhys_factor": null, "classical_barrier_to_nonradiative_capture_eV": 0.26, "emission_peak_if_radiative_eV": 0.94, "emission_width_at_300_K_eV": 0.53}}, "ground_state": {"method": "r²SCAN", "program": "our DFT code", "energy_above_hull_meV_per_atom": 71, "magnetic_order": "none"}, "notes_on_the_results": {"notes": ["Aligned by the mean electrostatic potential, HSE06's valence-band top lies 1.28 eV below r²SCAN's, and its conduction-band bottom 0.65 eV above r²SCAN's, whose gap is 1.29 eV with the supercell's settings. Unless it is said below, a deep level stays put while those edges move, so its depth changes by that edge's shift.", "At a charge of +1, it has 6 F at 1.97 to 2.09 Å, where Zn had 5 F at 1.91 to 2.29 Å (of which 1 F is now 2.87 Å away), and one F atom has moved 0.8 Å away from the defect's site. At a charge of 0, with one unpaired electron and 82% of the atoms' spin on one Rh, it has 6 F at 1.98 to 2.35 Å, where Zn had 5 F at 1.91 to 2.29 Å. At a charge of −1, it has 6 F at 1.98 to 2.25 Å, where Zn had 5 F at 1.91 to 2.29 Å.", "These energies put the crystal 71 meV per atom above its competing phases of other formulas, so it is taken as level with them, which narrows the chemical potentials' range or fixes them.", "At a charge of 0 the defect can capture a hole from the valence-band top, which frees 1.78 eV. The atoms then move, by 10.8 amu^½ Å in mass-weighted distance, and give 0.85 eV to phonons, so the emission peaks at 0.94 eV. Of that relaxation, 0.39 eV is the correction for the cell's size, mostly for the ions' polarisation beyond it. The motion and its forces are only those within the cell. By the forces that set off that motion, the phonons' mean energy is 37 meV, and so the Huang–Rhys factor is 23. That makes the band 0.42 eV wide at half its height in the cold, and 0.53 eV at 300 K. The two states' parabolas cross 0.26 eV up, which is the classical barrier to capture without light. Any error in HSE06's gap passes into these energies. Stiff modes rule the phonons' mean energy, and far softer ones the atoms' motion, so that Huang–Rhys factor can't be trusted. The hole is taken from its band's edge, though by this method it first traps itself in this crystal, by 0.76 eV, which would lower the zero-phonon line by as much. In our tests in GaN, this method's emission peaks were 0.15 to 0.9 eV too low.", "Where Rh has a partly filled d or f shell, its levels are less sure, since r²SCAN misplaces such a shell. At a charge of −1 a state with two unpaired electrons lay lowest in PBEsol, but had some of its charge in a band. So the one that was kept, with no unpaired electrons, may be an excited state, and that charge more stable than it seems. This method has missed carriers that trap themselves on low-spin Co in its oxides, so it may miss one on Rh here, and a level near a band edge may in truth be deeper.", "At a charge of −1, but for the move of the conduction-band bottom to HSE06's, electrons are bound hardly more deeply than in the perfect crystal, if at all, and may lie on the host. So that charge isn't counted. Whether a charge more negative than 0 is stable isn't known, since that turns on an energy that this method can't give.", "These numbers aren't settled, and are only for information. With the Fermi level at the valence-band top, the formation energy came out at 4.16 eV at a charge of −1. Counted from the valence-band top, the runs put the level (0/−1) at 3.12 eV.", "F₂ is taken as no richer than at 1000 K and 1 bar, and all else is at 0 K. With the Fermi level less than 0.75 eV above the valence-band top its energy is below zero, so it would form until it had pushed the Fermi level back. No growth is in equilibrium with so unstable a crystal. Its own atoms' chemical potentials are on average 0.07 eV higher than those that are used, and one element's may be many times that, which would shift the formation energies, but not the levels.", "The remaining notes are on the crystal's structure and ground state.", "The crystal's relaxation moved far from the starting structure."], "on_the_method": {"known_error": "This sort of defect wasn't checked systematically, but donors' levels deeper than 0.1 eV were 0.4 eV from measured ones on average, and anion vacancies' 0.6 eV; formation energies were 0.5 eV off for Schottky and Frenkel pairs, nearly all in halides, and a like calculation of neutral oxygen vacancies was 0.8 eV off."}}, "run_times": {"this_property": ["Our DFT code, r²SCAN single point (14 atoms, 63 k-points): 5 s on 4 vCPUs (AMD EPYC).", "Our DFT code, HSE06 single point with band energies (14 atoms, 98 k-points, bands at 2 k-points): 72 s on 16 vCPUs (Intel Xeon).", "Our DFT code, r²SCAN single point with band energies (14 atoms, 128 k-points, bands at 4 k-points): 7 s on 4 vCPUs (AMD EPYC).", "Our DFT code, r²SCAN DFPT Γ-point phonons, permittivity and Born charges with their ground state (14 atoms, 147 k-points, further k-points of its own for the field's response): 86 s on 16 vCPUs (Intel Xeon).", "pydefect, finite-size charge corrections, 19 runs: 2 to 3 s each on 4 vCPUs, summing to 47 s.", "Its runs, timed or not, include those on the perfect crystal, and any on an element, but not those behind its hull of competing phases."]}}